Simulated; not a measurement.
{"formula": "Cs3MgSn2Cl9", "space_group": "P-3m1", "property": "band gap", "method": {"name": "HSE06, without phonons or spin–orbit coupling, but for the values that name the coupling", "program": "dft", "known_error": "In our tests on 31 oxides and halides of Zn, Cd, Ga, In, Ge, Sn or Sb, HSE06's gap was nearly always narrower than the measured one, by 0.55 eV on average."}, "notes": ["HSE06's band edges were sought on its k-mesh, at points where the ground state's bands lie at or near their edges, and where its own levels pointed to a narrower gap. So a place that symmetry doesn't fix is usually taken from those bands, and is only rough.", "The change that spin–orbit coupling makes to the gap is from HSE06 made self-consistent with it.", "Coordinates of k are in the reciprocal axes of the conventional cell."], "values": {"band_gap_eV": 3.13, "gap_type": "indirect, but nearly direct", "valence_top_at": "near k = (0, 0.14, 0.03)", "conduction_bottom_at": "Γ", "least_direct_gap_eV": 3.14, "least_direct_gap_at": "Γ", "band_gap_with_spin_orbit_eV": 3.04, "least_direct_gap_with_spin_orbit_eV": 3.05}, "structure": {"cell": {"a": 7.585, "c": 9.258}, "sites": [["Cs", "1a", 0, 0, 0], ["Cs", "2d", "1/3", "2/3", 0.3389], ["Mg", "1b", 0, 0, 0.5], ["Sn", "2d", "1/3", "2/3", 0.8212], ["Cl", "3e", 0.5, 0, 0], ["Cl", "6i", 0.1549, 0.8451, 0.6559]], "relaxed_in": "r²SCAN+rVV10", "starting_structure": "a calculated one from the Alexandria database"}, "ground_state": {"method": "r²SCAN+rVV10", "program": "dft", "energy_above_hull_meV_per_atom": 23, "band_gap_eV": 2.69, "band_gap_with_spin_orbit_eV": 2.6, "magnetic_order": "none"}, "notes_on_the_results": {"notes": ["At their nearest, the two edges' k-points lie 0.14 Å⁻¹ apart."]}, "run_times": {"this_property": ["HSE06 single point with band energies, 2 runs (15 atoms): 10 s (9 k-points, bands at 1 k-point) and 25 s (18 k-points, bands at 3 k-points) on 16 vCPUs (Intel Xeon).", "HSE06+SOC single point with band energies (15 atoms, 9 k-points, bands at 1 k-point): 98 s on 16 vCPUs (Intel Xeon).", "Together these used 35 vCPU-minutes."]}}